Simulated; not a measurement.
{"formula": "AlP", "space_group": "P6_3mc", "property": "second-order optical susceptibility", "method": {"name": "r²SCAN perturbation theory to third order, for the electrons at low frequency with the ions held", "program": "The DFT code, with our own scripts for the figures over directions", "known_error": "In our tests on 17 crystals with gaps over 1.5 eV in r²SCAN, a main entry was typically 15% from the one measured with infrared light and at worst 3 times it, in NaNO₂, and small entries were far rougher."}, "notes": ["The response has local fields but no excitons, and keeps r²SCAN's own gap, which is about 2.3 eV on its k-mesh, though a mesh can miss the band edges.", "d is half of χ⁽²⁾, in Voigt's notation with x along a and z along c. Symmetry, and Kleinman's at low frequency, gives the entries that aren't listed, and all change sign in the inverted crystal.", "A powder's d is Kurtz and Perry's root mean square over orientations, which ignores phase matching. The largest d is a size, without its sign.", "Miller's ratio is the powder's d over the cube of the mean linear susceptibility.", "The remaining notes are on the crystal's structure and ground state.", "The gap in r²SCAN is typically 20 to 30% too narrow, by our tests."], "values": {"powder_d_pm_per_V": 8.13, "largest_d_with_pump_and_harmonic_polarised_alike_pm_per_V": 15.9, "light_polarised_for_that_d": "along c", "d_pm_per_V": {"d33": 15.9, "d31": -7.06}, "refractive_indices_for_light_polarised": {"across c": 2.698, "along c": 2.752}, "miller_ratio_pm_per_V": 0.031}, "measured": ["Measured on AlP (zincblende, F-43m): refractive index 2.85 (approximate, visible range).", "Measured on AlP (zincblende, F-43m): refractive index 3 (300 K).", "Measured on AlP (zincblende, F-43m): refractive index 3 (at 500 nm).", "Measured on AlP (F-43m): refractive index 3.03 (near the band-gap wavelength).", "Measured on AlP (zincblende, F-43m): refractive index 3 (298 K)."], "structure": {"cell": {"a": 3.868, "c": 6.35}, "sites": [["Al", "2b", "1/3", "2/3", 0], ["P", "2b", "1/3", "2/3", 0.3748]], "relaxed_in": "r²SCAN", "starting_structure": "a calculated one from the Alexandria database"}, "ground_state": {"method": "r²SCAN", "program": "dft", "energy_above_hull_meV_per_atom": 5, "magnetic_order": "none"}, "notes_on_the_results": {"notes": ["The remaining notes are on the crystal's structure and ground state.", "The crystal lies 5 meV per atom above another structure of this formula, a measured one (COD 9008831) in space group F-43m."]}, "run_times": {"this_property": ["r²SCAN DFPT Raman tensors and χ⁽²⁾ with their ground state (4 atoms, 144 k-points, 1,568-point k-mesh for the density and further k-points of its own for the field's response): 29 s on 16 vCPUs (AMD EPYC)."]}}